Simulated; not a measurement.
{"formula": "C13H8Br2INO", "space_group": "P-1", "property": "relaxed structure and formation energy", "method": {"name": "r²SCAN+rVV10", "program": "dft", "known_error": "On molecular and organic crystals with hydrogen in our tests, none with a Hubbard U, it put 14 formation energies 0.1 eV per atom below their measured enthalpies, and made volumes 5% too small, on average. Its competing phases and elements may have used any of our builds. Put on one zero, their energies agreed within 0.13 meV per atom in nine of ten, but about one magnetic run in fifty ended in another state."}, "notes": ["The values with spin–orbit coupling rest on a further run, with no atom moved. All the others leave it out.", "The hull is built from a list of measured and predicted phases of these elements, in the same method. Most of those were relaxed by a learned potential and then loosely by DFT, which in a few left the potential's cell as it was.", "The formation energy leaves out zero-point energy, which matters with so much hydrogen.", "The cohesive energy is relative to free atoms, and not to free molecules.", "An organic compound can lie far above the hull and still keep, since its bonds change only over high barriers.", "The groups are judged by their atoms' distances, and leave out bonds to metals.", "A label such as C1 counts that element's sites, in the structure's order.", "Our list of phases has no other structure of this formula, so none was compared.", "In a crystal of molecules, the gap in r²SCAN+rVV10 was typically 35 to 45% narrower than by G₀W₀ in our tests."], "values": {"formation_energy_eV_per_atom": -0.008, "energy_above_hull_meV_per_atom": 302, "cohesive_energy_eV_per_atom": 5.05, "band_gap_eV": 2.15, "gap_is_direct": false, "least_direct_gap_eV": 2.18, "density_g_per_cm3": 2.47, "volume_Å3_per_atom": 12.41, "magnetic_order": "none", "formation_energy_with_spin_orbit_eV_per_atom": -0.007, "band_gap_with_spin_orbit_eV": 2.14, "least_direct_gap_with_spin_orbit_eV": 2.16, "covalent_groups_of_non_metals_per_formula_unit": {"C13H8Br2INO": 1}, "dimensions_of_bonding": 0, "is_polar": false, "nearest_neighbours_Å": {"H–O": 1.02, "C–H": 1.08, "C–N": 1.29, "C–O": 1.33, "C–C": 1.38, "C–Br": 1.89, "C–I": 2.1}, "neighbours": {"C1, C2, C5, C6, C11 and C13": "1 H at 1.08 Å and 2 C at 1.38 to 1.40 Å (C–C–C 119 to 121°)", "C3": "2 C at 1.40 Å and 1 N at 1.40 Å", "C4": "2 C at 1.39 Å (121° apart) and 1 I at 2.10 Å", "C7": "1 H at 1.09 Å, 1 N at 1.29 Å and 1 C at 1.44 Å (N–C–C 121°)", "C8": "1 O at 1.33 Å and 2 C at 1.40 and 1.42 Å", "C9": "3 C (1 at 1.40, 1 at 1.42 and 1 at 1.44 Å)", "C10 and C12": "2 C at 1.38 to 1.40 Å (122° apart) and 1 Br at 1.89 to 1.90 Å", "H1, H2, H3, H4, H6, H7 and H8": "1 C at 1.08 to 1.09 Å", "H5": "1 O at 1.02 Å, facing 1 N at 1.61 Å (O–H···N 151°)", "O": "1 H at 1.02 Å and 1 C at 1.33 Å", "N": "2 C at 1.29 and 1.40 Å (122° apart)", "I": "1 C at 2.10 Å", "Br1 and Br2": "1 C at 1.89 to 1.90 Å"}, "lowest_mixture_of_other_formulas": [{"formula": "C", "share_of_atoms": 0.49}, {"formula": "NH4Br", "space_group": "P-43m", "share_of_atoms": 0.231, "formation_energy_eV_per_atom": -0.6, "structure_is_from": "the Materials Project"}, {"formula": "(H3O)Br", "space_group": "R3m", "share_of_atoms": 0.192, "formation_energy_eV_per_atom": -0.827, "structure_is_from": "the Materials Project"}, {"formula": "CH4", "space_group": "I-43m", "share_of_atoms": 0.048, "formation_energy_eV_per_atom": -0.258, "structure_is_from": "the Materials Project"}, {"formula": "I2", "share_of_atoms": 0.038}], "energy_above_that_mixture_meV_per_atom": 302}, "structure": {"cell": {"a": 7.775, "b": 8.466, "c": 11.08, "alpha": 86.81, "beta": 74.64, "gamma": 66.83}, "sites": [["C", "2i", 0.0154, 0.1113, 0.162], ["C", "2i", 0.034, 0.6592, 0.6502], ["C", "2i", 0.0716, 0.165, 0.3573], ["C", "2i", 0.0875, 0.7129, 0.844], ["C", "2i", 0.0945, 0.0508, 0.2618], ["C", "2i", 0.1128, 0.5969, 0.7504], ["C", "2i", 0.2652, 0.9595, 0.4703], ["C", "2i", 0.3157, 0.0391, 0.6664], ["C", "2i", 0.348, 0.9124, 0.5752], ["C", "2i", 0.4081, 0.9872, 0.7631], ["C", "2i", 0.4651, 0.7401, 0.5851], ["C", "2i", 0.4539, 0.3057, 0.3152], ["C", "2i", 0.4795, 0.1839, 0.2255], ["H", "2i", 0.0352, 0.0205, 0.0894], ["H", "2i", 0.0522, 0.5705, 0.5764], ["H", "2i", 0.1737, 0.9134, 0.2636], ["H", "2i", 0.1904, 0.4599, 0.755], ["H", "2i", 0.1558, 0.2073, 0.5812], ["H", "2i", 0.3081, 0.8562, 0.3998], ["H", "2i", 0.4112, 0.2208, 0.1492], ["H", "2i", 0.4892, 0.6451, 0.514], ["O", "2i", 0.2042, 0.2029, 0.6591], ["N", "2i", 0.1491, 0.1158, 0.4605], ["I", "2i", 0.2034, 0.6254, 0.9976], ["Br", "2i", 0.3027, 0.5411, 0.2999], ["Br", "2i", 0.3798, 0.1595, 0.8769]], "relaxed_in": "r²SCAN+rVV10", "before_relaxation": {"source": "a measured one from the Crystallography Open Database", "space_group": "P-1", "cell": {"a": 8.021, "b": 8.594, "c": 11.29, "alpha": 87.07, "beta": 76.54, "gamma": 66.2}, "sites": [["C", "2i", 0.0139, 0.1122, 0.1631], ["C", "2i", 0.0307, 0.663, 0.655], ["C", "2i", 0.071, 0.1631, 0.3539], ["C", "2i", 0.0858, 0.7119, 0.8445], ["C", "2i", 0.0922, 0.0538, 0.2609], ["C", "2i", 0.1075, 0.602, 0.7542], ["C", "2i", 0.26, 0.9619, 0.4687], ["C", "2i", 0.3181, 0.0375, 0.6621], ["C", "2i", 0.3464, 0.9136, 0.5735], ["C", "2i", 0.4089, 0.983, 0.7589], ["C", "2i", 0.4571, 0.7448, 0.5844], ["C", "2i", 0.4594, 0.3038, 0.3187], ["C", "2i", 0.4817, 0.1866, 0.2296], ["H", "2i", 0.0266, 0.0363, 0.1024], ["H", "2i", 0.0469, 0.587, 0.5933], ["H", "2i", 0.1612, 0.9377, 0.2648], ["H", "2i", 0.1741, 0.4857, 0.7591], ["H", "2i", 0.2162, 0.2249, 0.5837], ["H", "2i", 0.2859, 0.8793, 0.4091], ["H", "2i", 0.4249, 0.2212, 0.1643], ["H", "2i", 0.4754, 0.6635, 0.526], ["O", "2i", 0.2096, 0.2011, 0.6555], ["N", "2i", 0.1493, 0.1165, 0.4578], ["I", "2i", 0.2066, 0.6257, 0.9947], ["Br", "2i", 0.3067, 0.5382, 0.3028], ["Br", "2i", 0.3772, 0.1509, 0.874]]}}, "measured": ["Measured at 294 K: a = 8.021 Å, b = 8.594 Å, c = 11.290 Å, α = 87.07°, β = 76.54° and γ = 66.20° (Acta Crystallographica E, 2007; COD 2216390). The relaxed volume is 6.7% smaller. In the measured cell, the relaxed fractional coordinates put every atom but H within 0.10 Å of its measured place, and every H within 0.57 Å. A measured place of H is often rough, above all where it was found with X-rays, which hardly see H and put it too near the atom that it is bonded to."], "notes_on_the_results": {"notes": ["DFT reaches this structure both by itself and after a learned potential has taken the relaxation's first steps. No distortion of lower symmetry was looked for, except any that an order of spins or orbitals brings, so the crystal may be unstable against one.", "Its volume ends 7% smaller than in the measured structure from which it began. The calculation leaves out thermal and zero-point expansion.", "The strongest bonds, judged by their lengths, form separate C₁₃H₈ONIBr₂ groups, and the shortest contact between those is H–H at 2.27 Å. Between atoms other than H it is C–C at 3.18 Å.", "The formation energy is relative to graphite, H₂ molecules, O₂ molecules, N₂ molecules, solid I₂ and solid Br₂.", "No moments survive from a start with parallel spins.", "The band gap is indirect, from a point near k = (0.32, −0.28, 0.61) to the zone-boundary point k = (0, 0, 0.5). The least direct gap lies at the zone-boundary point k = (0, 0, 0.5). Here k is in the reciprocal axes of the conventional cell."]}, "run_times": {"relaxation_and_ground_state": ["The learned potential PET-MAD, first guess at the structure, which DFT may not use (52 atoms): 55 s on 4 vCPUs (AMD EPYC).", "r²SCAN+rVV10 single point, 3 runs (52 atoms): from 5 s (12 k-points) to 16 s (18 k-points, spin-polarised) on 16 vCPUs (AMD EPYC), summing to 32 s.", "r²SCAN+rVV10 relaxation, 4 runs (52 atoms): from 18 s (12 k-points, 12 steps) to 30 s (18 k-points, 14 steps) on 16 vCPUs, summing to 88 s.", "r²SCAN+rVV10 single point with band energies, 2 runs (52 atoms, 18 k-points): 15 s (bands at 40 k-points) and 49 s (bands at 96 k-points) on 16 vCPUs.", "r²SCAN+rVV10+SOC single point with band energies (52 atoms, 12 k-points, bands at 15 k-points): 22 s on 16 vCPUs (AMD EPYC).", "Together these used 59 vCPU-minutes."]}}